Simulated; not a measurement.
{"formula": "Ba6Au2Ga", "space_group": "Fmmm", "property": "plasma frequency and Fermi velocity", "method": {"name": "r²SCAN+rVV10", "program": "The DFT code and BoltzTraP2 26.3.1", "known_error": "In our tests on 28 metals, its plasma frequencies missed the measured ones by 13% in the median and were mostly too high, most of all in the magnets Fe and FeSn, at 1.7 and 2.6 times the measured."}, "notes": ["BoltzTraP2 interpolated the bands from 363 irreducible k-points. The sums over the Fermi surface are at 300 K, without spin–orbit coupling. The plasma frequency is Drude's, unscreened. All electrons are taken to have one mean free path λ, which isn't calculated. Correlations that make electrons heavier are left out.", "These are the figures of the magnetic order that is given, and can change much with that order."], "structure": {"cell": {"a": 5.737, "b": 15.253, "c": 17.137}, "sites": [["Ba", "8h", 0, 0.3746, 0], ["Ba", "16m", 0, 0.122, 0.1683], ["Au", "8i", 0, 0, 0.3377], ["Ga", "4a", 0, 0, 0]], "relaxed_in": "r²SCAN+rVV10", "starting_structure": "a calculated one from the Alexandria database"}, "values": {"plasma_frequency_eV": 1.99, "rms_fermi_velocity_1e5_m_per_s": 3.0, "resistivity_times_mean_free_path_1e-16_ohm_m2": 40.2, "lowest_plasma_frequency_eV": 1.42, "highest_plasma_frequency_eV": 2.4, "resistivity_times_mean_free_path_along_best_axis_1e-16_ohm_m2": 27.3, "resistivity_times_mean_free_path_along_worst_axis_1e-16_ohm_m2": 72.3}, "ground_state": {"method": "r²SCAN+rVV10", "program": "dft", "energy_above_hull_meV_per_atom": 0, "magnetic_order": "antiferromagnetic", "kind_of_order_is_decided_in_this_method": false}, "notes_on_the_results": {"notes": ["The plasma frequency is 2.40 eV along a, 2.04 along c and 1.42 along b, with a root mean square of 1.99. On their own k-mesh, these sums have 0.71 states per eV and atom at the Fermi level.", "The resistivity times λ is 27.3 × 10⁻¹⁶ Ω m² along a, 41.3 along c and 72.3 along b, with a harmonic mean of 40.2.", "The remaining notes are on the crystal's structure and ground state.", "The magnetic order is undecided, since the lowest states are too close to rank with confidence. Each spin is spread over several atoms or lies between them. The spin density's absolute value adds up to 1.91 μB per formula unit, and the moments within atomic spheres, without their signs, to 0.40. The state that counts as parallel spins has a net moment of 0.02 μB per formula unit, though part of that state's own spin density is opposed, so that its absolute value adds up to 0.56. DFT often gives a metal weak moments that the real one lacks, so this one's may not be real."]}, "run_times": {"this_property": ["r²SCAN+rVV10 single point with band energies, 7 runs (18 atoms, 162 k-points, spin-polarised): from 2.7 min (bands at 28 k-points) to 6.7 min (bands at 320 k-points) on 16 vCPUs (Intel Xeon), summing to 34 min.", "BoltzTraP2, band interpolation and Boltzmann transport, 4 runs (18 atoms, 20 bands): from 2 s (147 irreducible k-points) to 5 s (363 irreducible k-points) on 4 vCPUs, summing to 14 s.", "Together these used 9.2 vCPU-hours."]}}